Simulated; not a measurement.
{"formula": "Gd2UO6", "space_group": "Immm", "property": "Bader charges", "method": {"name": "r²SCAN, with Bader's analysis of the density", "program": "our DFT code", "known_error": "In our tests on over 100 crystals, our DFT code's and VASP's mean charges of an element differed by 0.01 e in the median, and by about 0.3 e at most, in perchlorates, where our DFT code's match a calculation with all the electrons."}, "notes": ["A Bader charge is not an oxidation state: in a salt it's usually smaller, and in an alloy it also counts how the atoms share the space.", "Our own script averages the atoms' charges, and gives any maximum of the density on a bond between two like atoms of a non-metal or metalloid to those atoms.", "The values leave out spin–orbit coupling.", "The remaining notes are on the crystal's structure and ground state.", "The gap in r²SCAN is typically 20 to 30% too narrow, by our tests.", "r²SCAN can choose the wrong magnetic order, or give one to a crystal that really has none."], "values": {"mean_charges_e": {"Gd": 2.19, "U": 2.98, "O": -1.23}, "mean_basin_volumes_Å3": {"Gd": 13.8, "U": 13.8, "O": 12.4}}, "structure": {"cell": {"a": 3.853, "b": 5.389, "c": 11.17}, "sites": [["Gd", "4i", 0, 0, 0.3342], ["U", "2a", 0, 0, 0], ["O", "4h", 0, 0.2706, 0.5], ["O", "8l", 0, 0.2388, 0.1544]], "relaxed_in": "r²SCAN", "starting_structure": "a calculated one, made by putting other elements into a structure from the Materials Project or the Crystallography Open Database and relaxing it with the learned potential PET-OMat"}, "ground_state": {"method": "r²SCAN", "program": "our DFT code", "energy_above_hull_meV_per_atom": 0, "magnetic_order": "antiferromagnetic"}, "run_times": {"this_property": ["Our DFT code, r²SCAN single point with Bader charges (9 atoms, 320 k-points, spin-polarised): 3.5 min on 4 vCPUs (Intel Xeon)."]}}